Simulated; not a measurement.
{"formula": "Mn3Rh4Si", "space_group": "I4/mmm", "property": "magnetic moments under pressure", "method": {"name": "r²SCAN, from cells of slightly less and more volume with the shape and atoms relaxed, at 0 K", "program": "dft", "known_error": "In our tests of r²SCAN on three strongly magnetic metals, the net moment's fall with pressure was within 12% of the measured one in two of them, but three times too small in YFe₂, and in 29 crystals whose d ln m/d ln V was 1 or more, another meta-GGA found no magnetic order in half, and typically differed by a factor of two in the rest."}, "notes": ["r²SCAN can give V, Cr or Mn moments that are too large, or that the real metal lacks, and may then make it far too soft. In one test, on ten metals in which a third or more of the atoms were of those elements and had at least 1 μB, three bulk moduli were 24 to 43% below the measured ones, and the rest within 18%.", "The remaining notes are on the crystal's structure and ground state.", "r²SCAN can give a metal moments that are too large, or that the real one lacks, and can choose the wrong order.", "r²SCAN's large moments on Mn made several metals' volumes over 5% too large in our tests."], "values": {"log_moment_slope_with_log_volume": 0.4, "hydrostatic_bulk_modulus_GPa": 195}, "structure": {"cell": {"a": 4.231, "c": 12.078}, "sites": [["Mn", "2a", 0, 0, 0], ["Mn", "4e", 0, 0, 0.2496], ["Rh", "8g", 0, 0.5, 0.1197], ["Si", "2b", 0, 0, 0.5]], "relaxed_in": "r²SCAN", "starting_structure": "a calculated one from the Alexandria database"}, "ground_state": {"method": "r²SCAN", "program": "dft", "energy_above_hull_meV_per_atom": 0, "magnetic_order": "ferromagnetic"}, "notes_on_the_results": {"notes": ["With 2% less and more volume (steps of 0.02 in ln V), and the shape and atoms relaxed, in the same magnetic order, the pressure changes by +4.11 and −3.69 GPa, which is a bulk modulus of 195 GPa. Each 1% of volume changes a by 0.32% and c by 0.36%.", "The integral of the spin density's size, which is 1.76 μB per atom, changes by −0.80% when squeezed and by +0.82% when stretched, so d ln m/d ln V is 0.40. The net moment changes by −0.098 and +0.105 μB per formula unit."]}, "run_times": {"this_property": ["r²SCAN relaxation in a fixed cell, 5 runs (8 atoms, 800 k-points, spin-polarised): from 11 s to 17 s (both of those: 3 steps) on 16 vCPUs, summing to 64 s."]}}